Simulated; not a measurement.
{"formula": "HfNbMoZn", "space_group": "P4mm", "property": "plasma frequency and Fermi velocity", "method": {"name": "r²SCAN", "program": "The DFT code and BoltzTraP2 26.3.1", "known_error": "In our tests on 28 metals, its plasma frequencies missed the measured ones by 13% in the median and were mostly too high, most of all in the magnets Fe and FeSn, at 1.7 and 2.6 times the measured."}, "notes": ["BoltzTraP2 interpolated the bands from 664 irreducible k-points. The sums over the Fermi surface are at 300 K, without spin–orbit coupling. The plasma frequency is Drude's, unscreened. All electrons are taken to have one mean free path λ, which isn't calculated. Correlations that make electrons heavier are left out."], "values": {"plasma_frequency_eV": 4.16, "rms_fermi_velocity_1e5_m_per_s": 3.83, "resistivity_times_mean_free_path_1e-16_ohm_m2": 12.2, "lowest_plasma_frequency_eV": 3.94, "highest_plasma_frequency_eV": 4.27, "resistivity_times_mean_free_path_along_best_axis_1e-16_ohm_m2": 11.3, "resistivity_times_mean_free_path_along_worst_axis_1e-16_ohm_m2": 14.5}, "structure": {"cell": {"a": 3.322, "c": 6.246}, "sites": [["Hf", "1a", 0, 0, 0], ["Nb", "1a", 0, 0, 0.4888], ["Mo", "1b", 0.5, 0.5, 0.2604], ["Zn", "1b", 0.5, 0.5, 0.7369]], "relaxed_in": "r²SCAN", "starting_structure": "a calculated one from the Alexandria database"}, "ground_state": {"method": "r²SCAN", "program": "dft", "energy_above_hull_meV_per_atom": 34, "magnetic_order": "none"}, "notes_on_the_results": {"notes": ["The plasma frequency is 4.27 eV in the ab plane and 3.94 along c, with a root mean square of 4.16. On their own k-mesh, these sums have 0.78 states per eV and atom at the Fermi level.", "The resistivity times λ is 11.3 × 10⁻¹⁶ Ω m² in the ab plane and 14.5 along c, with a harmonic mean of 12.2."]}, "run_times": {"this_property": ["r²SCAN single point with band energies, 5 runs (4 atoms, 648 k-points): from 13 s (bands at 108 k-points) to 19 s (bands at 664 k-points) on 4 vCPUs (AMD EPYC), summing to 80 s.", "BoltzTraP2, band interpolation and Boltzmann transport, 3 runs (4 atoms, 4 bands): from 4 s (108 irreducible k-points) to 7 s (664 irreducible k-points) on 4 vCPUs, summing to 17 s.", "Together these used 6.5 vCPU-minutes."]}}